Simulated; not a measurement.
{"series": "Ions by the loss of H from GeH₄₋ₙBrₙ, in the gas", "what_changes": "the number of H ligands that Br replaces, n", "about": "These values are gathered from the members' own records, and the series may have further members that aren't given here. A pair of members is compared in the methods that have both. The methods disagree on it if two put it in opposite orders, each by more than any stated margin, and it's otherwise too close to tell if one is within that margin. Signs are counted likewise. A percentage is null where the mean size is within the margin. Agreement between methods doesn't show that they're right.", "quantities": [{"quantity": "the threshold at 0 K of dissociative attachment, with the electron on what is lost, in eV", "methods_and_checks": ["A threshold is the least energy that an electron has to bring for the parts at rest, with no barrier or resonance calculated, and a negative one means that the step gives out energy. Single points in PySCF, in a triple-zeta basis with diffuse functions (quadruple zeta for CCSD(T)), on ωB97X-D3(BJ) structures, with a shared spin–orbit shift and, unless the value is vertical, zero-point energy. A member may never have been made. Each ion has the lowest form that any start reached. Other isomers weren't searched for, and may lie lower. Thresholds of attachment aren't checked against measurements."], "members": [{"member": "e⁻ + GeH4 → GeH3 + H⁻", "ωB97M-V": 2.79, "PBE0-D3(BJ)": 2.88, "r²SCAN-D4": 2.8, "B2GP-PLYP-D3(BJ)": 3.01, "CCSD(T)": 2.88}, {"member": "e⁻ + GeH3Br → GeH2Br + H⁻", "ωB97M-V": 2.69, "PBE0-D3(BJ)": 2.76, "r²SCAN-D4": 2.67, "B2GP-PLYP-D3(BJ)": 2.91, "CCSD(T)": 2.8}, {"member": "e⁻ + GeH2Br2 → GeHBr2 + H⁻", "ωB97M-V": 2.54, "PBE0-D3(BJ)": 2.6, "r²SCAN-D4": 2.49, "B2GP-PLYP-D3(BJ)": 2.75, "CCSD(T)": 2.67}, {"member": "e⁻ + GeHBr3 → GeBr3 + H⁻", "ωB97M-V": 2.36, "PBE0-D3(BJ)": 2.41, "r²SCAN-D4": 2.3, "B2GP-PLYP-D3(BJ)": 2.57, "CCSD(T)": 2.51}], "agreement": {"margin": 0.05, "all methods": {"on_each_member's_sign": {"agree": 4, "disagree": 0}, "on_each_pair's_order": {"agree": 6, "disagree": 0}}, "PBE0-D3(BJ) against ωB97M-V": {"on_each_member's_sign": {"agree": 4, "disagree": 0}, "on_each_pair's_order": {"agree": 6, "disagree": 0}, "mean_difference": 0.0675, "mean_absolute_difference_as_percent_of_the_mean_size": 2.6, "mean_absolute_difference_in_changes_between_members_as_percent_of_their_mean_size": 9.0}, "r²SCAN-D4 against ωB97M-V": {"on_each_member's_sign": {"agree": 4, "disagree": 0}, "on_each_pair's_order": {"agree": 6, "disagree": 0}, "mean_difference": -0.03, "mean_absolute_difference_as_percent_of_the_mean_size": 1.3, "mean_absolute_difference_in_changes_between_members_as_percent_of_their_mean_size": 16.7}, "B2GP-PLYP-D3(BJ) against ωB97M-V": {"on_each_member's_sign": {"agree": 4, "disagree": 0}, "on_each_pair's_order": {"agree": 6, "disagree": 0}, "mean_difference": 0.215, "mean_absolute_difference_as_percent_of_the_mean_size": 8.3, "mean_absolute_difference_in_changes_between_members_as_percent_of_their_mean_size": 2.8}, "CCSD(T) against ωB97M-V": {"on_each_member's_sign": {"agree": 4, "disagree": 0}, "on_each_pair's_order": {"agree": 6, "disagree": 0}, "mean_difference": 0.12, "mean_absolute_difference_as_percent_of_the_mean_size": 4.6, "mean_absolute_difference_in_changes_between_members_as_percent_of_their_mean_size": 13.9}}}, {"quantity": "the threshold at 0 K of dissociative ionisation, in eV", "methods_and_checks": ["A threshold is the least energy that an electron has to bring for the parts at rest, with no barrier or resonance calculated, and a negative one means that the step gives out energy. Single points in PySCF, in a triple-zeta basis with diffuse functions (quadruple zeta for CCSD(T)), on ωB97X-D3(BJ) structures, with a shared spin–orbit shift and, unless the value is vertical, zero-point energy. A member may never have been made. Each ion has the lowest form that any start reached. Other isomers weren't searched for, and may lie lower. The check that follows covers only the members that are marked as within it. On 16 measured thresholds of dissociative ionisation (of halomethanes, three hydrides and three carbonyls), ωB97M-V is off by a mean of 0.25 eV (2.1%), which passes the limit of 3% that was set beforehand, as do its trends."], "members": [{"member": "e⁻ + GeH4 → GeH3⁺ + H + 2 e⁻", "ωB97M-V": 11.45, "PBE0-D3(BJ)": 11.47, "r²SCAN-D4": 11.63, "B2GP-PLYP-D3(BJ)": 11.42, "CCSD(T)": 11.58}, {"member": "e⁻ + GeH3Br → GeH2Br⁺ + H + 2 e⁻", "ωB97M-V": 11.29, "PBE0-D3(BJ)": 11.24, "r²SCAN-D4": 11.33, "B2GP-PLYP-D3(BJ)": 11.23, "CCSD(T)": 11.38}, {"member": "e⁻ + GeH2Br2 → GeHBr2⁺ + H + 2 e⁻", "ωB97M-V": 11.24, "PBE0-D3(BJ)": 11.14, "r²SCAN-D4": 11.2, "B2GP-PLYP-D3(BJ)": 11.15, "CCSD(T)": 11.3}, {"member": "e⁻ + GeHBr3 → GeBr3⁺ + H + 2 e⁻", "ωB97M-V": 11.25, "PBE0-D3(BJ)": 11.13, "r²SCAN-D4": 11.18, "B2GP-PLYP-D3(BJ)": 11.14, "CCSD(T)": 11.29}], "agreement": {"margin": 0.05, "all methods": {"on_each_member's_sign": {"agree": 4, "disagree": 0}, "on_each_pair's_order": {"agree": 3, "disagree": 0, "too_close_to_tell": 3}}, "PBE0-D3(BJ) against ωB97M-V": {"on_each_member's_sign": {"agree": 4, "disagree": 0}, "on_each_pair's_order": {"agree": 3, "disagree": 0, "too_close_to_tell": 3}, "mean_difference": -0.0625, "mean_absolute_difference_as_percent_of_the_mean_size": 0.6, "mean_absolute_difference_in_changes_between_members_as_percent_of_their_mean_size": 70.1}, "r²SCAN-D4 against ωB97M-V": {"on_each_member's_sign": {"agree": 4, "disagree": 0}, "on_each_pair's_order": {"agree": 3, "disagree": 0, "too_close_to_tell": 3}, "mean_difference": 0.0275, "mean_absolute_difference_as_percent_of_the_mean_size": 0.7, "mean_absolute_difference_in_changes_between_members_as_percent_of_their_mean_size": 123.9}, "B2GP-PLYP-D3(BJ) against ωB97M-V": {"on_each_member's_sign": {"agree": 4, "disagree": 0}, "on_each_pair's_order": {"agree": 3, "disagree": 0, "too_close_to_tell": 3}, "mean_difference": -0.0725, "mean_absolute_difference_as_percent_of_the_mean_size": 0.6, "mean_absolute_difference_in_changes_between_members_as_percent_of_their_mean_size": 40.3}, "CCSD(T) against ωB97M-V": {"on_each_member's_sign": {"agree": 4, "disagree": 0}, "on_each_pair's_order": {"agree": 3, "disagree": 0, "too_close_to_tell": 3}, "mean_difference": 0.08, "mean_absolute_difference_as_percent_of_the_mean_size": 0.7, "mean_absolute_difference_in_changes_between_members_as_percent_of_their_mean_size": 44.8}}}, {"quantity": "the threshold at 0 K of dissociative attachment, with the electron on what remains, in eV", "methods_and_checks": ["A threshold is the least energy that an electron has to bring for the parts at rest, with no barrier or resonance calculated, and a negative one means that the step gives out energy. Single points in PySCF, in a triple-zeta basis with diffuse functions (quadruple zeta for CCSD(T)), on ωB97X-D3(BJ) structures, with a shared spin–orbit shift and, unless the value is vertical, zero-point energy. A member may never have been made. Each ion has the lowest form that any start reached. Other isomers weren't searched for, and may lie lower. Thresholds of attachment aren't checked against measurements."], "members": [{"member": "e⁻ + GeH4 → GeH3⁻ + H", "ωB97M-V": 1.92, "PBE0-D3(BJ)": 1.88, "r²SCAN-D4": 1.9, "B2GP-PLYP-D3(BJ)": 2.0, "CCSD(T)": 2.0}, {"member": "e⁻ + GeH3Br → GeH2Br⁻ + H", "ωB97M-V": 1.02, "PBE0-D3(BJ)": 1.01, "r²SCAN-D4": 1.03, "B2GP-PLYP-D3(BJ)": 1.08, "CCSD(T)": 1.1}, {"member": "e⁻ + GeH2Br2 → GeHBr2⁻ + H", "ωB97M-V": 0.15, "PBE0-D3(BJ)": 0.15, "r²SCAN-D4": 0.17, "B2GP-PLYP-D3(BJ)": 0.19, "CCSD(T)": 0.24}, {"member": "e⁻ + GeHBr3 → GeBr3⁻ + H", "ωB97M-V": -0.74, "PBE0-D3(BJ)": -0.74, "r²SCAN-D4": -0.73, "B2GP-PLYP-D3(BJ)": -0.72, "CCSD(T)": -0.63}], "agreement": {"margin": 0.05, "all methods": {"on_each_member's_sign": {"agree": 4, "disagree": 0}, "on_each_pair's_order": {"agree": 6, "disagree": 0}}, "PBE0-D3(BJ) against ωB97M-V": {"on_each_member's_sign": {"agree": 4, "disagree": 0}, "on_each_pair's_order": {"agree": 6, "disagree": 0}, "mean_difference": -0.0125, "mean_absolute_difference_as_percent_of_the_mean_size": 1.3, "mean_absolute_difference_in_changes_between_members_as_percent_of_their_mean_size": 1.5}, "r²SCAN-D4 against ωB97M-V": {"on_each_member's_sign": {"agree": 4, "disagree": 0}, "on_each_pair's_order": {"agree": 6, "disagree": 0}, "mean_difference": 0.005, "mean_absolute_difference_as_percent_of_the_mean_size": 1.6, "mean_absolute_difference_in_changes_between_members_as_percent_of_their_mean_size": 1.4}, "B2GP-PLYP-D3(BJ) against ωB97M-V": {"on_each_member's_sign": {"agree": 4, "disagree": 0}, "on_each_pair's_order": {"agree": 6, "disagree": 0}, "mean_difference": 0.05, "mean_absolute_difference_as_percent_of_the_mean_size": 5.2, "mean_absolute_difference_in_changes_between_members_as_percent_of_their_mean_size": 2.3}, "CCSD(T) against ωB97M-V": {"on_each_member's_sign": {"agree": 4, "disagree": 0}, "on_each_pair's_order": {"agree": 6, "disagree": 0}, "mean_difference": 0.09, "mean_absolute_difference_as_percent_of_the_mean_size": 9.4, "mean_absolute_difference_in_changes_between_members_as_percent_of_their_mean_size": 1.1}}}]}